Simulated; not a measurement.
{"formula": "Na4HoSc3Se8", "space_group": "R-3m", "property": "effective masses", "method": {"name": "r²SCAN without spin–orbit coupling or phonons, as the bare bands' conductivity masses, averaged over each edge's carriers at 300 K", "program": "Our DFT code and BoltzTraP2 26.3.1", "known_error": "We have no test with 4f electrons in the core, and in our tests against HSE06 with spin–orbit coupling, r²SCAN's mean masses were 8% off for the electrons of 12 semiconductors and 13% off for the holes of nine, which were mostly too light."}, "notes": ["A carrier's mass is the harmonic mean over directions.", "The distance to the next band is the least at one k-point, among the states within 0.1 eV of the edge.", "Real 4f levels, which are left out, can lie within the gap, and then take the place of a band edge.", "Spin–orbit coupling splits a degenerate valence top, and can make the holes' density-of-states mass lighter.", "The calculated cell is nearly 4 copies of a smaller one. That folds the bands, so the next band can be the same one, brought from another wavevector.", "The remaining notes are on the crystal's structure and ground state.", "Ho is calculated as trivalent, with its 4f electrons held in the core, so their moment and levels are left out. Its PAW file is pslibrary's, regenerated with an added f projector that was set by agreement with VASP.", "The gap in r²SCAN is typically 20 to 30% too narrow, by our tests."], "structure": {"cell": {"a": 7.948, "c": 20.668}, "sites": [["Na", "3a", 0, 0, 0], ["Na", "9e", 0.5, 0, 0], ["Ho", "3b", 0, 0, 0.5], ["Sc", "9d", 0.5, 0, 0.5], ["Se", "6c", 0, 0, 0.2394], ["Se", "18h", 0.162, 0.838, 0.0922]], "relaxed_in": "r²SCAN", "starting_structure": "a calculated one from the Alexandria database"}, "values": {"electron_mass_mₑ": 0.81, "electron_masses_by_direction_mₑ": {"in the ab plane": 0.69, "along c": 1.3}, "electron_density_of_states_mass_mₑ": 1.6, "effective_density_of_conduction_states_at_300_K_per_cm3": 4.9e+19, "distance_to_the_next_conduction_band_eV": 0.0, "hole_mass_mₑ": 0.64, "hole_masses_by_direction_mₑ": {"in the ab plane": 0.45, "along c": 4.4}, "hole_density_of_states_mass_mₑ": 1.4, "effective_density_of_valence_states_at_300_K_per_cm3": 4.2e+19, "distance_to_the_next_valence_band_eV": 0.0}, "ground_state": {"method": "r²SCAN", "program": "our DFT code", "energy_above_hull_meV_per_atom": 6, "magnetic_order_without_4f_moments": "none"}, "notes_on_the_results": {"notes": ["Two bands meet at the conduction bottom, to within 5 meV.", "Two bands meet at the valence top, to within 5 meV."]}, "run_times": {"this_property": ["Our DFT code, r²SCAN single point with band energies (16 atoms, 3×3×3 k-mesh, bands at 24 k-points): 32 s on 4 vCPUs (Intel Xeon).", "Our DFT code, r²SCAN single point with band energies, 5 runs (16 atoms, 3×3×3 k-mesh): from 9 s (bands at 130 k-points) to 19 s (bands at 124 k-points) on 16 vCPUs, summing to 69 s.", "BoltzTraP2, band interpolation and Boltzmann transport (16 atoms, 6 bands, 487 irreducible k-points): 17 s on 4 vCPUs (AMD EPYC).", "Together these used 22 vCPU-minutes."]}}